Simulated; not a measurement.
{"material": "amorphous BTaO₄ on monolayer WS₂", "family": "amorphous insulators on monolayer channels", "design": {"channel": "WS2", "host": "Ta", "guest": "B", "share": 0.5, "nitrogen": 0}, "what": "one periodic stack of amorphous BTaO₄ and monolayer WS₂, with two interfaces", "formula": "Ta20W12B20H8O84S24", "method": "A stack is periodic, with one perfect trigonal prismatic sheet of 12 formula units between the two faces of a film of the insulator. The film was melted and quenched alone by the learned potential PET-MAD, with every mass set to 25 u, and four hydrogens on each face, which extra anions balance (two H₂O in an oxide). Restraints kept it within 21 Å, the anions apart, and each hydrogen on an anion near its face. That potential, with D3's dispersion, laid the sheet on the film and set the stack's height. Then r²SCAN+rVV10 relaxed its atoms for up to about eight steps at Γ, and r²SCAN at one other k-point lined up the sheet and the film's middle by the potentials at their atoms. The insulator's edges are medians over 6 cells of the glass alone, which PET-MAD quenched and r²SCAN relaxed. They are from PBE0 with 1/ε∞ of exact exchange, in one snapshot of PET-MAD's zero-point and 300 K vibrations. The sheet is cut from the 2H crystal, as r²SCAN+rVV10 relaxes that. Its edges are the free sheet's in HSE06, each moved as spin–orbit coupling moves r²SCAN's. The code is our DFT code, but for the crystal, the spin–orbit shifts and the glass's ε∞, which are VASP's.", "check_against_measurements": {"summary": "This method failed its check, against 20 barriers for holes by photoemission on MoS₂ and WS₂ of one or more layers. A change of insulator was 1.31 eV off (root mean square), where 0.5 was allowed and predicting no change gives 1.28. The values were 1.0 eV off, and the worst, one each of TiO₂ and ZnO, 2.5 eV. Three changes of channel on silica were 0.95 eV off, against 0.57. Six conduction edges by internal photoemission were from 0.4 eV too low to 1.4 eV too high. These figures are from before hydrogen was tethered to the anions in the melt. The channel's gap, which the barrier for electrons subtracts, is unchecked, as are the density, the permittivity and the bonds.", "properties": {}}, "caveats": ["The barriers rest on the dipoles of the film's faces, which the potential and the assumed amount of hydrogen set, and the standard errors leave that out. The potential feels no long-range field, and nothing keeps a film unpolarised. So a stack's barriers are for the film's middle, between faces whose own can differ by 2 eV. An insulator that is grown on a sheet may meet it quite differently, and its screening of the sheet's gap isn't included.", "A stack has a gap if r²SCAN gives it over 0.3 eV at its one k-point. The others are averaged in, and the mean is unsound if they are the majority.", "By our own rule, a cell is partly crystallised if its cations' strongest Bragg peak is over half a perfect crystal's. Glassy ones have 0.15 to 0.4 of it, and some lie between.", "The hybrid's gaps of these glasses can miss those of real films by about 2 eV either way. Silica's is 9.9 eV against a measured 8.9 (Afanas'ev and Stesmans, 2000).", "The quick quench leaves defects in some films, such as molecules of water, or silicon with under four anions."], "this_stack": {"electron_barrier_ev": 1.15, "hole_barrier_ev": 3.281, "r2scan_gap_at_one_k_point_ev": 2.412}, "mean_of_all_stacks": {"electron_barrier_ev": 1.041, "hole_barrier_ev": 3.39, "percent_with_a_gap": 100.0}, "partly_crystallised": false, "strongest_bragg_peak_of_the_cations": 0.223, "closest_pair_across_without_hydrogen": {"atoms": "S–O", "angstrom": 3.08}, "hydrogens_on_no_anion": 0, "oxygens_with_two_or_more_hydrogens": 0, "quench_ps": 14.7, "structure_from_learned_potential": {"lattice_angstrom": [[10.97, 0.0, 0.0], [-5.485, 9.5, 0.0], [0.0, 0.0, 27.111]], "sites_fractional": [["W", 0.1865, 0.7046, 0.0582], ["S", 0.854, 0.3712, 0.0007], ["S", 0.8538, 0.3716, 0.1161], ["W", 0.3544, 0.0388, 0.0588], ["S", 0.0203, 0.7052, 0.0005], ["S", 0.0199, 0.7046, 0.1159], ["W", 0.1868, 0.2046, 0.0592], ["S", 0.854, 0.8714, 0.0013], ["S", 0.854, 0.8716, 0.1162], ["W", 0.3536, 0.5386, 0.0587], ["S", 0.0208, 0.2043, 0.0012], ["S", 0.0194, 0.2043, 0.1162], ["W", 0.5206, 0.8712, 0.0585], ["S", 0.1869, 0.5375, 0.0008], ["S", 0.1867, 0.539, 0.1157], ["W", 0.5207, 0.371, 0.0589], ["S", 0.1879, 0.0392, 0.0017], ["S", 0.1868, 0.0377, 0.1162], ["W", 0.6868, 0.7045, 0.0586], ["S", 0.3535, 0.3707, 0.0018], ["S", 0.3541, 0.3727, 0.116], ["W", 0.8534, 0.038, 0.0586], ["S", 0.5203, 0.7042, 0.0009], ["S", 0.5204, 0.7048, 0.1162], ["W", 0.6868, 0.2046, 0.0584], ["S", 0.3535, 0.8718, 0.0009], ["S", 0.3537, 0.8714, 0.1157], ["W", 0.8535, 0.5378, 0.0583], ["S", 0.52, 0.205, 0.0009], ["S", 0.5204, 0.2048, 0.1164], ["W", 0.0205, 0.8711, 0.0586], ["S", 0.6861, 0.5378, 0.001], ["S", 0.6872, 0.5384, 0.1162], ["W", 0.0201, 0.3711, 0.0586], ["S", 0.6873, 0.0379, 0.0007], ["S", 0.6871, 0.0382, 0.1161], ["Ta", 0.1276, 0.3508, 0.5176], ["O", 0.1637, 0.3878, 0.5876], ["B", 0.9818, 1.0, 0.3564], ["O", 0.1072, 0.5282, 0.5346], ["O", 0.6605, 0.2089, 0.8698], ["O", 0.8293, 0.063, 0.6235], ["O", 0.4773, 0.7167, 0.7258], ["O", 0.4498, 0.0608, 0.6203], ["O", 0.68, 0.053, 0.5576], ["O", 0.5811, 0.4883, 0.802], ["Ta", 0.8785, 0.6367, 0.3235], ["Ta", 0.1348, 0.5403, 0.6084], ["B", 0.8634, 0.4977, 0.4843], ["O", 0.9752, 0.947, 0.4027], ["Ta", 0.6034, 0.5981, 0.8558], ["O", 0.302, 0.6304, 0.646], ["Ta", 0.4589, 0.0233, 0.5522], ["B", 0.6658, 0.7518, 0.3075], ["Ta", 0.8244, 0.9523, 0.6751], ["Ta", 0.4733, 0.6322, 0.6604], ["O", 0.903, 0.0587, 0.342], ["B", 0.3541, 0.3269, 0.8827], ["B", 0.2268, 0.4861, 0.3445], ["O", 0.2679, 0.9189, 0.5395], ["O", 0.8551, 0.2895, 0.3957], ["O", 0.0991, 0.9323, 0.8974], ["O", 0.9217, 0.6162, 0.5128], ["O", 0.1081, 0.3305, 0.7807], ["Ta", 0.1347, 0.1913, 0.7525], ["O", 0.5342, 0.6356, 0.3029], ["Ta", 0.618, 0.854, 0.7658], ["B", 0.8576, 0.3252, 0.6409], ["B", 0.6335, 0.3523, 0.5276], ["B", 0.6134, 0.4381, 0.3796], ["O", 0.4914, 0.5885, 0.5921], ["O", 0.1329, 0.9265, 0.2315], ["O", 0.1919, 0.7485, 0.2182], ["O", 0.6016, 0.0078, 0.7902], ["O", 0.2856, 0.2731, 0.3158], ["O", 0.8492, 0.4501, 0.3119], ["Ta", 0.1302, 0.9076, 0.4044], ["O", 0.328, 0.2206, 0.2163], ["O", 0.8263, 0.7276, 0.5788], ["Ta", 0.441, 0.5508, 0.4366], ["B", 0.8202, 0.1381, 0.5811], ["O", 0.9703, 0.3451, 0.8434], ["B", 0.7695, 0.0149, 0.3245], ["O", 0.3068, 0.4606, 0.4866], ["B", 0.9722, 0.3051, 0.7963], ["B", 0.1026, 0.79, 0.2379], ["O", 0.0096, 0.3221, 0.4625], ["O", 0.1386, 0.1807, 0.517], ["O", 0.9356, 0.1569, 0.5462], ["O", 0.2156, 0.2523, 0.8957], ["O", 0.7827, 0.7373, 0.3055], ["O", 0.4951, 0.9978, 0.4764], ["O", 0.7631, 0.7445, 0.8928], ["O", 0.6758, 0.8325, 0.5425], ["O", 0.3468, 0.0776, 0.3031], ["B", 0.0612, 0.2756, 0.2402], ["B", 0.4627, 0.1356, 0.6618], ["O", 0.4347, 0.7151, 0.2421], ["O", 0.2866, 0.5627, 0.3028], ["B", 0.419, 0.6386, 0.2835], ["O", 0.3128, 0.2518, 0.7262], ["Ta", 0.6738, 0.1584, 0.7354], ["O", 0.9615, 0.2976, 0.2606], ["Ta", 0.893, 0.3095, 0.3256], ["O", 0.6602, 0.7774, 0.6544], ["O", 0.5828, 0.7428, 0.8256], ["B", 0.0159, 0.0907, 0.5415], ["Ta", 0.3814, 0.2067, 0.3515], ["Ta", 0.6446, 0.6391, 0.5497], ["O", 0.1709, 0.3769, 0.2128], ["O", 0.2598, 0.7158, 0.4766], ["O", 0.682, 0.9971, 0.7061], ["O", 0.4948, 0.4268, 0.4034], ["O", 0.8442, 0.2754, 0.5941], ["O", 0.5343, 0.2158, 0.5353], ["O", 0.738, 0.1189, 0.3176], ["O", 0.0987, 0.0637, 0.8034], ["O", 0.7607, 0.2662, 0.6772], ["O", 0.0608, 0.1507, 0.2462], ["O", 0.8907, 0.0193, 0.8877], ["Ta", 0.6041, 0.3298, 0.8388], ["Ta", 0.1976, 0.101, 0.2646], ["O", 0.7021, 0.4861, 0.8788], ["O", 0.4319, 0.4709, 0.8891], ["O", 0.4705, 0.849, 0.56], ["O", 0.9883, 0.6967, 0.2638], ["O", 0.6298, 0.4575, 0.5525], ["O", 0.6723, 0.8782, 0.3149], ["O", 0.6482, 0.2917, 0.7762], ["B", 0.9335, 0.3643, 0.4344], ["O", 0.3004, 0.8791, 0.3898], ["O", 0.7345, 0.382, 0.492], ["O", 0.5964, 0.6108, 0.4814], ["O", 0.1041, 0.8395, 0.466], ["O", 0.1199, 0.7029, 0.5921], ["O", 0.4511, 0.4625, 0.6841], ["Ta", 0.4008, 0.845, 0.4372], ["O", 0.0851, 0.4024, 0.3459], ["O", 0.9438, 0.4918, 0.4467], ["O", 0.5829, 0.3171, 0.3546], ["Ta", 0.0762, 0.066, 0.8741], ["O", 0.8636, 0.2376, 0.7658], ["O", 0.9877, 0.9632, 0.5573], ["O", 0.303, 0.5008, 0.3858], ["O", 0.277, 0.1048, 0.4069], ["B", 0.919, 0.862, 0.5926], ["O", 0.0814, 0.9967, 0.3269], ["O", 0.0059, 0.1107, 0.7049], ["O", 0.4116, 0.2541, 0.86], ["O", 0.7888, 0.8711, 0.7465], ["O", 0.7373, 0.5562, 0.3768], ["O", 0.4521, 0.2566, 0.6577], ["O", 0.499, 0.7457, 0.4228], ["O", 0.0259, 0.7346, 0.3654], ["O", 0.4914, 0.099, 0.7062], ["O", 0.9825, 0.4491, 0.652], ["B", 0.4103, 0.3234, 0.6888], ["B", 0.6123, 0.9051, 0.5534], ["Ta", 0.123, 0.7216, 0.5213], ["O", 0.9409, 0.8934, 0.6416], ["H", 0.2596, 0.8208, 0.1965], ["H", 0.1716, 0.4651, 0.2137], ["H", 0.349, 0.7174, 0.2355], ["H", 0.3263, 0.3028, 0.2043], ["H", 0.8232, 0.9174, 0.8929], ["H", 0.6483, 0.1253, 0.8528], ["H", 0.8326, 0.7251, 0.9069], ["H", 0.876, 0.3118, 0.8558]]}, "structure_after_r2scan": {"lattice_angstrom": [[10.97, 0.0, 0.0], [-5.485, 9.5, 0.0], [0.0, 0.0, 27.111]], "sites_fractional": [["W", 0.1919, 0.7269, 0.058], ["S", 0.8591, 0.3938, 0.0002], ["S", 0.8589, 0.3933, 0.1161], ["W", 0.3594, 0.0613, 0.0584], ["S", 0.0252, 0.7269, 0.0002], ["S", 0.0254, 0.7269, 0.1161], ["W", 0.1918, 0.2268, 0.059], ["S", 0.8591, 0.8934, 0.0006], ["S", 0.859, 0.8936, 0.1163], ["W", 0.3593, 0.5608, 0.0583], ["S", 0.0257, 0.2265, 0.0005], ["S", 0.0237, 0.226, 0.1161], ["W", 0.5262, 0.8937, 0.058], ["S", 0.1924, 0.5602, 0.0002], ["S", 0.1922, 0.5608, 0.1158], ["W", 0.5261, 0.3934, 0.0587], ["S", 0.1928, 0.0618, 0.0011], ["S", 0.1919, 0.0598, 0.1164], ["W", 0.6922, 0.7268, 0.0584], ["S", 0.3586, 0.3928, 0.0013], ["S", 0.3597, 0.3945, 0.1163], ["W", 0.8585, 0.0599, 0.0582], ["S", 0.5259, 0.7266, 0.0001], ["S", 0.5259, 0.7274, 0.1161], ["W", 0.6924, 0.2269, 0.058], ["S", 0.3589, 0.8943, 0.0003], ["S", 0.3596, 0.894, 0.1157], ["W", 0.859, 0.5602, 0.0583], ["S", 0.5256, 0.2274, 0.0002], ["S", 0.5266, 0.2269, 0.1163], ["W", 0.0258, 0.8937, 0.0583], ["S", 0.6919, 0.5599, 0.0006], ["S", 0.6928, 0.5605, 0.1164], ["W", 0.0255, 0.3935, 0.0582], ["S", 0.6925, 0.0602, 1.0], ["S", 0.6921, 0.0602, 0.116], ["Ta", 0.1287, 0.3429, 0.5174], ["O", 0.1594, 0.3798, 0.5876], ["B", 0.9886, 0.9974, 0.354], ["O", 0.1028, 0.5188, 0.5336], ["O", 0.6334, 0.1953, 0.8687], ["O", 0.8302, 0.0588, 0.6244], ["O", 0.4676, 0.7112, 0.7238], ["O", 0.4402, 0.0528, 0.6199], ["O", 0.6781, 0.046, 0.5596], ["O", 0.5661, 0.4842, 0.8009], ["Ta", 0.8879, 0.633, 0.3226], ["Ta", 0.1257, 0.5298, 0.6077], ["B", 0.8601, 0.4888, 0.4823], ["O", 0.9758, 0.9413, 0.4002], ["Ta", 0.591, 0.5935, 0.8549], ["O", 0.2949, 0.6211, 0.6437], ["Ta", 0.4562, 0.0147, 0.5525], ["B", 0.6728, 0.7442, 0.3088], ["Ta", 0.8182, 0.9454, 0.6767], ["Ta", 0.4678, 0.6269, 0.6587], ["O", 0.9104, 0.0561, 0.3383], ["B", 0.3394, 0.3236, 0.882], ["B", 0.2297, 0.471, 0.3451], ["O", 0.2662, 0.9086, 0.5385], ["O", 0.8572, 0.2794, 0.3949], ["O", 0.0827, 0.9255, 0.8992], ["O", 0.9166, 0.6083, 0.5103], ["O", 0.0944, 0.3188, 0.7836], ["Ta", 0.1291, 0.1862, 0.7542], ["O", 0.541, 0.6266, 0.306], ["Ta", 0.605, 0.847, 0.765], ["B", 0.8527, 0.3188, 0.6415], ["B", 0.6328, 0.3444, 0.5268], ["B", 0.6235, 0.435, 0.3801], ["O", 0.4886, 0.5797, 0.5908], ["O", 0.1499, 0.9283, 0.2322], ["O", 0.205, 0.7472, 0.2193], ["O", 0.5885, 0.0029, 0.7887], ["O", 0.2955, 0.2732, 0.3165], ["O", 0.8598, 0.4465, 0.3117], ["Ta", 0.133, 0.9056, 0.4043], ["O", 0.3498, 0.2249, 0.2182], ["O", 0.8258, 0.7199, 0.5806], ["Ta", 0.4432, 0.542, 0.437], ["B", 0.8196, 0.132, 0.5819], ["O", 0.9534, 0.3264, 0.8468], ["B", 0.7737, 0.008, 0.3233], ["O", 0.309, 0.4513, 0.4878], ["B", 0.9587, 0.2934, 0.799], ["B", 0.1172, 0.791, 0.2386], ["O", 0.0141, 0.3158, 0.4615], ["O", 0.1361, 0.1706, 0.5179], ["O", 0.9326, 0.149, 0.5462], ["O", 0.2033, 0.2484, 0.8973], ["O", 0.791, 0.7332, 0.3051], ["O", 0.4949, 0.9857, 0.4777], ["O", 0.7548, 0.7402, 0.8901], ["O", 0.6759, 0.8261, 0.5437], ["O", 0.3574, 0.078, 0.3056], ["B", 0.0716, 0.2753, 0.2397], ["B", 0.4529, 0.1285, 0.6612], ["O", 0.4453, 0.7114, 0.2461], ["O", 0.293, 0.552, 0.3046], ["B", 0.4265, 0.6306, 0.2864], ["O", 0.3066, 0.2532, 0.7262], ["Ta", 0.664, 0.1536, 0.7357], ["O", 0.9646, 0.2867, 0.2599], ["Ta", 0.8969, 0.3002, 0.3246], ["O", 0.6527, 0.7751, 0.6525], ["O", 0.5694, 0.739, 0.8247], ["B", 0.0134, 0.0829, 0.543], ["Ta", 0.389, 0.207, 0.3538], ["Ta", 0.6455, 0.6325, 0.5501], ["O", 0.1791, 0.3828, 0.214], ["O", 0.257, 0.7073, 0.4757], ["O", 0.6774, 0.9932, 0.7063], ["O", 0.5035, 0.4229, 0.4039], ["O", 0.8456, 0.2712, 0.5943], ["O", 0.5339, 0.208, 0.5353], ["O", 0.7396, 0.1103, 0.3165], ["O", 0.0968, 0.0583, 0.8042], ["O", 0.7521, 0.2589, 0.6763], ["O", 0.079, 0.1541, 0.2448], ["O", 0.8794, 0.0163, 0.8833], ["Ta", 0.5873, 0.3229, 0.8373], ["Ta", 0.2138, 0.1039, 0.2641], ["O", 0.686, 0.4775, 0.8773], ["O", 0.4189, 0.4681, 0.8877], ["O", 0.4696, 0.8415, 0.5626], ["O", 0.0013, 0.6987, 0.2642], ["O", 0.6328, 0.4511, 0.552], ["O", 0.6773, 0.8699, 0.3162], ["O", 0.6364, 0.2878, 0.7746], ["B", 0.9352, 0.355, 0.4336], ["O", 0.3034, 0.8774, 0.3904], ["O", 0.731, 0.3726, 0.49], ["O", 0.5994, 0.6058, 0.4818], ["O", 0.1016, 0.8337, 0.4657], ["O", 0.1106, 0.6922, 0.5905], ["O", 0.4509, 0.46, 0.6831], ["Ta", 0.4008, 0.8367, 0.437], ["O", 0.0881, 0.388, 0.3454], ["O", 0.9429, 0.4816, 0.4459], ["O", 0.5916, 0.3117, 0.3564], ["Ta", 0.0668, 0.0618, 0.8745], ["O", 0.8521, 0.2331, 0.767], ["O", 0.9858, 0.9574, 0.5607], ["O", 0.3023, 0.4828, 0.3873], ["O", 0.2788, 0.1027, 0.4083], ["B", 0.9159, 0.8544, 0.5953], ["O", 0.0926, 0.9975, 0.3262], ["O", 0.9954, 0.1017, 0.7083], ["O", 0.3946, 0.2503, 0.8576], ["O", 0.7741, 0.8577, 0.7463], ["O", 0.7465, 0.5534, 0.3768], ["O", 0.4399, 0.248, 0.6572], ["O", 0.4953, 0.7333, 0.4227], ["O", 0.0324, 0.7315, 0.3654], ["O", 0.4822, 0.0924, 0.7056], ["O", 0.9769, 0.4428, 0.6531], ["B", 0.4029, 0.3191, 0.6884], ["B", 0.6116, 0.898, 0.5555], ["Ta", 0.1183, 0.7119, 0.5198], ["O", 0.9343, 0.8837, 0.6446], ["H", 0.275, 0.8199, 0.1982], ["H", 0.1735, 0.4677, 0.2146], ["H", 0.3588, 0.7103, 0.2378], ["H", 0.3572, 0.3087, 0.2036], ["H", 0.8147, 0.9146, 0.89], ["H", 0.6191, 0.1097, 0.8526], ["H", 0.8275, 0.7232, 0.9024], ["H", 0.8589, 0.2939, 0.8588]]}, "definitions": "The barrier for holes is the channel's valence edge less the insulator's, and that for electrons is the insulator's conduction edge less the channel's. By our own rule, the glass's valence edge passes over one filled level for every 20 anions, which in oxides usually puts it 0.2 to 0.7 eV under the highest, and with nitrogen can put it further. Its conduction edge passes over up to as many empty levels that are spread over fewer than ten atoms.", "run_times": ["r²SCAN and HSE06 on the channel in our DFT code, 2 runs (3 to 12 atoms): 22 to 28 s each on 16 vCPUs (AMD EPYC, Intel Xeon).", "melt, quench and vibrations of the glass with PET-MAD, 6 runs (108 atoms): 2,777 to 2,928 s each on 4 vCPUs (AMD EPYC).", "r²SCAN relaxation of the glass in our DFT code, 6 runs (108 atoms): 196 to 463 s each on 16 vCPUs (AMD EPYC).", "levels of the glass in our DFT code, once with HSE06 and twice with dielectric-dependent PBE0, 6 runs (108 atoms): 207 to 938 s each on 16 vCPUs (AMD EPYC).", "melt and quench of the film with PET-MAD, 16 runs (132 atoms): 1,993 to 2,353 s each on 4 vCPUs (AMD EPYC).", "relaxation of the sheet on the film with PET-MAD and D3, 16 runs (168 atoms): 502 to 789 s each on 4 vCPUs (AMD EPYC).", "r²SCAN+rVV10 relaxation of the stack in our DFT code, 16 runs (168 atoms): 70 to 147 s each on 16 vCPUs (AMD EPYC, Intel Xeon)."]}